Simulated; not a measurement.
{"formula": "Nb0.5Ti0.5NiP", "space_group": "Pnma", "property": "random alloy", "of": {"alloy": "Nb1-xTixNiP", "x": 0.5}, "method": {"name": "r²SCAN on a special quasirandom cell of 60 atoms, at 0 K and without the entropy of mixing", "program": "The DFT code, and icet 4.0 for the arrangement", "known_error": "We have no test on such alloys, and in our tests on eight alloys of two metals, the mixing energy missed the measured or fitted one by 17 meV per atom on average, and by 48 in Cu–Au."}, "caution": "Some of these results are doubtful; see the notes after them.", "values": {"mixing_energy_meV_per_atom": 1.7, "interaction_parameter_eV_per_shared_site": 0.021, "formation_energy_eV_per_atom": -1.02, "net_spin_moment_μB_per_atom": 0.0, "density_g_per_cm3": 7.03, "volume_Å3_per_atom": 12.59, "volume_above_vegards_law_percent": 0.1}, "structure": {"cell": {"a": 6.082, "b": 3.564, "c": 6.971}, "sites": [[{"Nb": 0.5, "Ti": 0.5}, "4c", 0.0226, 0.25, 0.1702], ["Ni", "4c", 0.1498, 0.25, 0.5673], ["P", "4c", 0.2781, 0.25, 0.8782]], "relaxed_in": "r²SCAN", "starting_structure": "one between the relaxed NbNiP and TiNiP, both begun in the structure of NbNiP, which is a calculated one from the Materials Project"}, "ground_state": {"method": "r²SCAN", "program": "dft", "energy_above_hull_meV_per_atom": 2}, "notes_on_the_results": {"notes": ["The mixing energy takes the end members on the cell's own k-points, and would be 1.8 meV per atom with them on their usual meshes. In our tests on small cells of metals, the k-points left errors of up to 4 meV per atom in the mixing energy.", "Neither end member was found to have moments, and the cell was started with parallel spins on Nb. Another cell, which was started without spin, gave a mixing energy of 1.7 meV per atom, at x = 0.5. No other start was tried, so a lower state may exist.", "The cell ended with next to no moment.", "The structure is the supercell's average, in NbNiP's symmetry, and the atoms lie up to 0.05 Å from its sites. A learned potential took the relaxation's first steps, and DFT finished it.", "The formation energy is relative to bcc Nb, ω-Ti (lower in r²SCAN than its usual form), ferromagnetic fcc Ni and black P (measured enthalpies usually start from red P or else from white P, which lies higher)."]}, "run_times": {"this_property": ["r²SCAN single point, 5 runs (12 atoms): from 11 s (224 k-points, spin-polarised, light settings) to 27 s (588 k-points) on 4 vCPUs, summing to 90 s.", "r²SCAN relaxation (12 atoms, 240 k-points, 6 steps): 16 s on 4 vCPUs (AMD EPYC 9R45).", "r²SCAN single point with band energies, 3 runs (12 atoms, 320 k-points): from 16 s (bands at 33 k-points) to 80 s (bands at 256 k-points) on 4 vCPUs, summing to 2.1 min.", "r²SCAN single point with band energies (12 atoms, 320 k-points, bands at 765 k-points): 15 s on 16 vCPUs (AMD EPYC).", "The learned potential PET-OMat, first guess at the structure, which DFT may not use (12 atoms): 12 s on 4 vCPUs (AMD EPYC).", "r²SCAN single point, 10 runs (12 atoms): from 9 s (240 k-points, light settings) to 29 s (224 k-points, spin-polarised, light settings) on 4 vCPUs (AMD EPYC), summing to 2.9 min.", "r²SCAN single point, 7 runs: from 11 s (12 atoms, 224 k-points, spin-polarised, light settings) to 3.1 min (60 atoms, 150 k-points) on 16 vCPUs (AMD EPYC), summing to 7.7 min.", "r²SCAN relaxation, 5 runs: from 21 s (12 atoms, 270 k-points, spin-polarised, 6 steps) to 5.7 min (60 atoms, 60 k-points, spin-polarised, 5 steps) on 16 vCPUs (AMD EPYC), summing to 15 min.", "r²SCAN single point with band energies (12 atoms, 320 k-points, bands at 256 k-points): 10 s on 16 vCPUs (AMD EPYC).", "The learned potential PET-OMat, relaxations of the shaken end members, with the choice of their supercell (60 atoms): 25 s on 4 vCPUs (Intel Xeon).", "icet and the learned potential PET-OMat, search for a special quasirandom structure, and its relaxation to start DFT from (60 atoms): 31 s on 4 vCPUs (Intel Xeon).", "Together these used 6.6 vCPU-hours.", "Its runs, timed or not, include those on its pure end members."]}}